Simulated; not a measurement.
{"formula": "Mg3Au4Zn2", "space_group": "C2/m", "property": "electric field gradients and quadrupole couplings", "method": {"name": "r²SCAN", "program": "dft", "known_error": "These runs use's own PAW data, which differ from the ground state's."}, "notes": ["The gradients are for atoms at rest. Vzz is the tensor's principal value of largest size. A coupling is the size of eQVzz/h, for the isotope's tabulated quadrupole moment Q (Stone, IAEA, INDC(NDS)-0833, 2021). A site's number counts its element's sites in the structure's order.", "Spin–orbit coupling is left out, which can move the gradients at and beside Au. In our tests it moved some heavy elements' by next to nothing, and Bi's in Bi₂Se₃ by over half."], "caution": "Some of these results are doubtful; see the notes after them.", "values": {"sites": {"Mg1": {"Vzz_1e21_V_per_m2": 0.33, "asymmetry": 0.47, "isotope": "25Mg", "quadrupole_coupling_size_MHz": 1.58, "highest_NQR_line_MHz": 0.455}, "Mg2": {"Vzz_1e21_V_per_m2": -0.5, "asymmetry": 0.45, "isotope": "25Mg", "quadrupole_coupling_size_MHz": 2.41, "highest_NQR_line_MHz": 0.697}, "Au1": {"Vzz_1e21_V_per_m2": -6.53, "asymmetry": 0.04, "Vzz_axis": "towards a neighbouring Au", "isotope": "197Au", "quadrupole_coupling_size_MHz": 86.4, "highest_NQR_line_MHz": 43.2}, "Au2": {"Vzz_1e21_V_per_m2": -5.97, "asymmetry": 1.0, "isotope": "197Au", "quadrupole_coupling_size_MHz": 79.0, "highest_NQR_line_MHz": 45.6}, "Zn": {"Vzz_1e21_V_per_m2": 2.49, "asymmetry": 0.22, "isotope": "67Zn", "quadrupole_coupling_size_MHz": 7.35, "highest_NQR_line_MHz": 2.18}}}, "structure": {"cell": {"a": 8.895, "b": 4.026, "c": 8.68, "beta": 102.74}, "sites": [["Mg", "2a", 0, 0, 0], ["Mg", "4i", 0.3405, 0, 0.4283], ["Au", "4i", 0.0283, 0, 0.3387], ["Au", "4i", 0.3332, 0, 0.1111], ["Zn", "4i", 0.3344, 0, 0.7885]], "relaxed_in": "r²SCAN", "starting_structure": "a calculated one from the Alexandria database"}, "ground_state": {"method": "r²SCAN", "program": "dft", "energy_above_hull_meV_per_atom": 68, "magnetic_order": "none"}, "notes_on_the_results": {"notes": ["By Löwdin's projections in the DFT code, Au1's d orbitals hold 9.80 electrons, and dxy + dx²−y² − (dxz + dyz)/2 − dz² is 0.00, with z along the axis of Vzz; Au2's d orbitals hold 9.80 electrons, and dxy + dx²−y² − (dxz + dyz)/2 − dz² is 0.00, with z along the axis of Vzz. These counts move charge from anions to cations, so they compare only between sites with like neighbours, and to about 0.03 electron. A positive imbalance makes Vzz more positive, but uneven p orbitals, which aren't counted, often outweigh it.", "The gradient at Au1 and Au2 is less sure than the known error says. Those of linear gold(I) were 11 to 38% too small, and those of square-planar gold(III) up to 1.9 mm/s off, most of all where the measured one is near zero.", "At Mg1, Mg2 and Zn, a coarser mesh of k-points may change the gradient by up to a quarter, or by 0.04 × 10²¹ V/m² where it is small.", "Where the asymmetry is near 1, Vzz's sign and axis say little."]}, "run_times": {"this_property": ["r²SCAN single point with electric field gradients (9 atoms, 2,560 k-points): 70 s on 16 vCPUs (Intel Xeon).", "r²SCAN single point with electric field gradients on a coarser k-mesh as a check (9 atoms, 1,296 k-points): 74 s on 4 vCPUs (Intel Xeon).", "r²SCAN single point (9 atoms, 576 k-points): 14 s on 16 vCPUs (AMD EPYC).", "Together these used 27 vCPU-minutes."]}}